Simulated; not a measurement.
{"formula": "SrNiPdP2", "space_group": "I-4m2", "property": "plasma frequency and Fermi velocity", "method": {"name": "r²SCAN", "program": "The DFT code and BoltzTraP2 26.3.1", "known_error": "In our tests on 28 metals, its plasma frequencies missed the measured ones by 13% in the median and were mostly too high, most of all in the magnets Fe and FeSn, at 1.7 and 2.6 times the measured."}, "notes": ["BoltzTraP2 interpolated the bands from 264 irreducible k-points. The sums over the Fermi surface are at 300 K, without spin–orbit coupling. The plasma frequency is Drude's, unscreened. All electrons are taken to have one mean free path λ, which isn't calculated. Correlations that make electrons heavier are left out."], "structure": {"cell": {"a": 4.135, "c": 9.662}, "sites": [["Sr", "2a", 0, 0, 0], ["Ni", "2c", 0, 0.5, 0.25], ["Pd", "2d", 0, 0.5, 0.75], ["P", "4e", 0, 0, 0.3791]], "relaxed_in": "r²SCAN", "starting_structure": "a calculated one from the Open Quantum Materials Database"}, "values": {"plasma_frequency_eV": 4.62, "rms_fermi_velocity_1e5_m_per_s": 5.67, "resistivity_times_mean_free_path_1e-16_ohm_m2": 13.2, "lowest_plasma_frequency_eV": 4.22, "highest_plasma_frequency_eV": 5.34, "resistivity_times_mean_free_path_along_best_axis_1e-16_ohm_m2": 10.5, "resistivity_times_mean_free_path_along_worst_axis_1e-16_ohm_m2": 15.2}, "ground_state": {"method": "r²SCAN", "program": "dft", "energy_above_hull_meV_per_atom": 81, "magnetic_order": "none"}, "notes_on_the_results": {"notes": ["The plasma frequency is 4.22 eV in the ab plane and 5.34 along c, with a root mean square of 4.62. On their own k-mesh, these sums have 0.42 states per eV and atom at the Fermi level.", "The resistivity times λ is 15.2 × 10⁻¹⁶ Ω m² in the ab plane and 10.5 along c, with a harmonic mean of 13.2."]}, "run_times": {"this_property": ["r²SCAN single point with band energies, 3 runs (5 atoms, 512 k-points): from 14 s (bands at 89 k-points) to 26 s (bands at 320 k-points) on 4 vCPUs (AMD EPYC), summing to 60 s.", "BoltzTraP2, band interpolation and Boltzmann transport, 2 runs (5 atoms, 3 bands): 5 s (89 irreducible k-points) and 5 s (264 irreducible k-points) on 4 vCPUs (Intel Xeon).", "Together these used 4.7 vCPU-minutes."]}}